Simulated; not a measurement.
{"formula": "Cu6Fe2SnS8", "space_group": "P-4m2", "property": "electronic permittivity and Born charges", "method": {"name": "HSE06 perturbation theory, with the ions held, on the structure from r²SCAN, in its magnetic order", "program": "dft", "known_error": "In our tests of HSE06 on 15 magnetic insulators, beside four in which it gave no value or didn't finish, the electronic permittivity was typically 6% from the measured one, and no crystal's mean error was much over 10%, except in two compounds of Eu, whose values were 20 and 51% too high."}, "notes": ["The structure's stability wasn't tested in HSE06.", "The values leave out spin–orbit coupling.", "The remaining notes are on the crystal's structure and ground state.", "r²SCAN can choose the wrong magnetic order, or give one to a crystal that really has none."], "caution": "Some of these results are doubtful; see the notes after them.", "structure": {"cell": {"a": 7.555, "c": 5.341}, "sites": [["Cu", "2g", 0, 0.5, 0.5035], ["Cu", "4h", 0.2515, 0.2515, 0], ["Fe", "1a", 0, 0, 0], ["Fe", "1d", 0, 0, 0.5], ["Sn", "1c", 0.5, 0.5, 0.5], ["S", "4j", 0.2427, 0, 0.251], ["S", "4k", 0.2358, 0.5, 0.242]], "relaxed_in": "r²SCAN", "starting_structure": "a measured one from the Crystallography Open Database"}, "values": {"electronic_permittivity": null, "refractive_index": null, "principal_refractive_indices": null, "birefringence": null, "reflectance_below_the_gap": null, "electronic_polarisability_Å3_per_formula_unit": null, "electronic_permittivity_tensor": null, "born_charges_e": null}, "ground_state": {"method": "r²SCAN", "program": "dft", "energy_above_hull_meV_per_atom": 9, "magnetic_order": "ferrimagnetic"}, "notes_on_the_results": {"notes": ["The numbers that follow are only as calculated, and are too unsure to count as results. The response to a field didn't converge with the k-points of our usual mesh, and a run on a finer one gave no result.", "Electronic permittivity ε∞, with the ions held: 8.70 in the plane of a and b and 9.21 along c, with a mean of 8.87. Well below the gap and above the vibrations, the mean gives a refractive index of 2.978, and the birefringence is 0.086, with the higher index for a field along c.", "Born charges in e, as means over directions, with their range over an element's sites: Cu +0.67 to +0.80, Fe +1.49 to +2.24, Sn +3.29, S −1.65 to −1.17.", "Where the gap without exact exchange is narrow or closed, as it is here, HSE06's electronic permittivity can be far off.", "The remaining notes are on the crystal's structure and ground state.", "Calculated moments can open a gap as narrow as this crystal's in one that is really a metal, as r²SCAN's do in TaSe₂, though a real gap may also be wider."]}, "run_times": {"this_property": ["HSE06 single point (17 atoms, 24 k-points, spin-polarised): 47 s on 16 vCPUs (AMD EPYC).", "HSE06 DFPT permittivity and Born charges with their ground state (17 atoms, 24 k-points, spin-polarised): 25 min on 32 vCPUs (AMD EPYC).", "PBEsol+U single point, 11 runs (17 atoms, spin-polarised): from 10 s (16 k-points, light settings) to 47 s (175 k-points) on 4 vCPUs (AMD EPYC), summing to 4.9 min.", "PBEsol+U search for the lowest filling of the orbitals, 2 runs (17 atoms, 8 k-points, spin-polarised, light settings): 12 to 31 s each on 4 vCPUs (AMD EPYC).", "PBEsol+U single point with band energies, 2 runs (17 atoms, 175 k-points, spin-polarised): 18 s (bands at 18 k-points) and 31 s (bands at 67 k-points) on 16 vCPUs (AMD EPYC).", "HSE06 DFPT permittivity and Born charges with their ground state, unfinished (17 atoms, 175 k-points, spin-polarised): 10 h on 32 vCPUs (AMD EPYC).", "Together these used 334 vCPU-hours."]}}